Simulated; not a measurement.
{"formula": "Ba2CeCo2O6", "space_group": "C2/m", "property": "relaxed structure and formation energy", "method": {"name": "r²SCAN+U (U = 1 eV on Ce and 2.3 eV on Co)", "program": "dft", "known_error": "On oxides and halides of Ce and uranium in our tests, it missed measured formation enthalpies by 0.04 eV per atom on average."}, "notes": ["A learned potential took the relaxation's first steps, and DFT finished it. No distortion of lower symmetry was looked for, except any that an order of spins or orbitals brings, so the crystal may be unstable against one.", "The hull is built from a list of measured and predicted phases of these elements, in the same method. Most of those were relaxed by a learned potential and then loosely by DFT, which in a few left the potential's cell as it was.", "The energies of the metals with a U, and of O₂, F₂ and Cl₂, each have a shift that is fitted to measured formation enthalpies.", "A label such as O1 counts that element's sites, in the structure's order.", "The formation energy is relative to bcc Ba, Ce's fitted energy, Co's fitted energy and O₂'s fitted energy.", "Our list of phases has no other structure of this formula, so none was compared.", "Its gap is called direct or indirect in the zone of the magnetic cell, which is twice as large as the crystal's primitive cell and folds its bands.", "In our tests on oxides, the gap in r²SCAN with a U missed measured ones by 0.5 eV on average, and was about as often too wide as too narrow.", "r²SCAN+U can choose the wrong magnetic order, or give one to a crystal that really has none.", "With a U, an order of the d orbitals can distort a crystal far more than it really does."], "caution": "Some of these results are doubtful; see the notes after them.", "structure": {"cell": {"a": 10.608, "b": 5.967, "c": 6.636, "beta": 120.52}, "sites": [["Ba", "4i", 0.2155, 0, 0.6779], ["Ce", "2a", 0, 0, 0], ["Co", "4i", 0.439, 0, 0.254], ["O", "4i", 0.2391, 0, 0.1144], ["O", "8j", 0.0561, 0.2498, 0.2911]], "relaxed_in": "r²SCAN+U (U = 1 eV on Ce and 2.3 eV on Co)", "before_relaxation": {"source": "a calculated one from the Alexandria database", "space_group": "R-3m", "cell": {"a": 6.141, "c": 17.164}, "sites": [["Ba", "6c", 0, 0, 0.2168], ["Ce", "3a", 0, 0, 0], ["Co", "6c", 0, 0, 0.4337], ["O", "18h", 0.1606, 0.8394, 0.0855]]}}, "values": {"formation_energy_eV_per_atom": -2.504, "energy_above_hull_meV_per_atom": 64, "band_gap_eV": 1.71, "gap_is_direct": true, "least_direct_gap_eV": 1.71, "density_g_per_cm3": 5.77, "volume_Å3_per_atom": 16.45, "magnetic_order": "antiferromagnetic", "kind_of_order_is_decided_in_this_method": true, "net_moment_μB_per_formula_unit": 0.0, "dimensions_of_bonding": 3, "is_polar": false, "nearest_neighbours_Å": {"Co–O": 1.83, "Ce–O": 2.25, "Ba–O": 2.69}, "neighbours": {"Ba": "9 O (5 at 2.69 to 2.78 and 4 at 3.22 to 3.34 Å) and 1 Co at 3.32 Å [1 more O at 3.87 Å]", "Ce": "6 O (2 at 2.25 and 4 at 2.27 Å) [CeO₆ octahedron, angles 82 to 98°]", "Co": "3 O (1 at 1.83 and 2 at 1.88 Å) [CoO₃, with angles of 105 and 126°]", "O1": "1 Co at 1.83 Å, 1 Ce at 2.25 Å and 3 Ba (1 at 2.78 and 2 at 3.22 Å)", "O2": "1 Co at 1.88 Å, 1 Ce at 2.27 Å and 3 Ba (1 at 2.69, 1 at 2.76 and 1 at 3.34 Å)"}, "shortest_distances_of_other_pairs_Å": {"Co–Co": 2.84, "Ce–Co": 3.64, "Ba–Ce": 3.84, "Ba–Ba": 3.94}, "lowest_mixture_of_other_formulas": [{"formula": "BaCeO3", "space_group": "Pnma", "share_of_atoms": 0.455, "formation_energy_eV_per_atom": -3.486, "structure_is_from": "the Materials Project"}, {"formula": "BaCoO2", "space_group": "P3_121", "share_of_atoms": 0.364, "formation_energy_eV_per_atom": -2.089, "structure_is_from": "the Materials Project"}, {"formula": "CoO", "space_group": "P6_3mc", "share_of_atoms": 0.182, "formation_energy_eV_per_atom": -1.233, "structure_is_from": "the Materials Project"}], "energy_above_that_mixture_meV_per_atom": 64}, "notes_on_the_results": {"notes": ["The crystal's relaxation began in space group R-3m with 11 atoms in the primitive cell, and didn't keep that symmetry.", "Through its 9 O, Ba shares faces with 1 Ba and 1 Ce, edges with 4 Ba, 3 Ce and 3 Co, and corners with 6 Ba and 3 Co. Through its 6 O, Ce shares faces with 2 Ba, edges with 6 Ba, and corners with 6 Co. Through its 3 O, Co shares edges with 3 Ba, and corners with 3 Ba and 3 Ce.", "The CoO in the mixture lies 4 meV per atom below its usual form, which is in space group Fm-3m (COD 1533087).", "Occupations of the f and d shells' natural orbitals, out of 1 for each spin, with U = 1 eV on Ce and 2.3 eV on Co: Ce, majority 0.13, 0.11, 0.10, 0.05, 0.04, 0.03, 0.00 and minority 0.12, 0.11, 0.09, 0.05, 0.04, 0.03, 0.00; Co, majority 1.00 × 2, 0.99, 0.98, 0.95 and minority 0.99, 0.92, 0.22, 0.15, 0.07.", "The electrons with a U may settle in several states, and this is the lowest that a search found in this cell. The orbitals with a U have less symmetry than the starting structure, and the atoms were free to follow."]}, "run_times": {"relaxation_and_ground_state": ["The learned potential PET-OMat, first guess at the structure, which DFT may not use (11 atoms): 7 s on 4 vCPUs (AMD EPYC).", "r²SCAN+U single point, 22 runs: from 21 s (11 atoms, 36 k-points, light settings) to 5.8 min (22 atoms, 18 k-points, spin-polarised, light settings) on 4 vCPUs (Intel Xeon), summing to 47 min.", "r²SCAN+U single point, 6 runs (spin-polarised): from 36 s (22 atoms, 24 k-points, light settings) to 6.0 min (22 atoms, 120 k-points) on 16 vCPUs, summing to 13 min.", "r²SCAN+U search for the lowest filling of the orbitals, 3 runs (spin-polarised, light settings): from 1.8 min (22 atoms, 8 k-points) to 3.2 min (11 atoms, 16 k-points) on 4 vCPUs (Intel Xeon), summing to 8.3 min.", "r²SCAN+U relaxation (11 atoms, 4×4×4 k-mesh, spin-polarised, 22 steps): 12 min on 4 vCPUs (Intel Xeon).", "r²SCAN+U relaxation, 2 runs (11 atoms, 60 k-points, spin-polarised): 1.9 min (5 steps) and 7.9 min (16 steps) on 16 vCPUs (Intel Xeon).", "r²SCAN+U single point with band energies, 3 runs (22 atoms, 120 k-points, spin-polarised): from 2.9 min (bands at 30 k-points) to 3.1 min (bands at 105 k-points) on 16 vCPUs (Intel Xeon), summing to 9.0 min.", "Together these used 13 vCPU-hours."]}}